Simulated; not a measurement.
{"formula": "MnSn2SbSe5", "space_group": "Cmc2_1", "property": "Mössbauer parameters", "of": {"nucleus": "121Sb"}, "method": {"name": "r²SCAN+rVV10", "program": "dft", "known_error": "In our tests its isomer shifts missed 16 measured ones by 0.5 mm/s on average, and its quadrupole couplings missed 83 measured ones of various elements, three of them Sb's, by 10% in the median."}, "notes": ["The parameters are for atoms at rest. Velocities are for the γ ray of 37.13 keV. The coupling is eQVzz, for the ground level's tabulated quadrupole moment Q of −543 mb (Stone, IAEA, INDC(NDS)-0833, 2021).", "The hyperfine field rests on the calculated magnetic order, leaves out its orbital and dipolar parts, and isn't given as a value. At Sb in Pd₂MnSb it was 15% too large (Phys. Rev. C 13, OSTI 7362589).", "The isomer shift is against InSb, from the density at the nucleus by a straight line that is fitted to the measured shifts of 16 sites. In our tests that line put InSb itself at +0.47 mm/s, and not at zero. How well it ranks similar crystals hasn't been tested.", "Spin–orbit coupling is left out, which can move the gradients at and beside Sn and Sb. In our tests it moved some heavy elements' by next to nothing, and Bi's in Bi₂Se₃ by over half.", "The gradients are those of the magnetic state, whose order, uneven filling of the orbitals or slight distortion can give a site a gradient or an asymmetry that the structure's symmetry forbids.", "The remaining notes are on the crystal's structure and ground state.", "r²SCAN+rVV10 can choose the wrong magnetic order, or give one to a crystal that really has none."], "caution": "The crystal's structure or ground state is in some doubt; see the notes after the results.", "values": {"sites": {"Sb": {"isomer_shift_mm_per_s": -6.05, "quadrupole_coupling_mm_per_s": 3.58, "Vzz_1e21_V_per_m2": -8.17, "asymmetry": 0.14, "Vzz_axis": "at 14° to its shortest bond (to Se)", "contact_hyperfine_field_T": null}}}, "structure": {"cell": {"a": 4.024, "b": 17.89, "c": 12.804}, "sites": [["Mn", "4a", 0, 0.0339, 0], ["Sn", "4a", 0, 0.3725, 0.1682], ["Sn", "4a", 0, 0.3916, 0.781], ["Sb", "4a", 0, 0.2832, 0.4576], ["Se", "4a", 0, 0.021, 0.676], ["Se", "4a", 0, 0.0979, 0.4347], ["Se", "4a", 0, 0.156, 0.0934], ["Se", "4a", 0, 0.2354, 0.8033], ["Se", "4a", 0, 0.4226, 0.3908]], "relaxed_in": "r²SCAN+rVV10", "starting_structure": "a calculated one from the Alexandria database"}, "ground_state": {"method": "r²SCAN+rVV10", "program": "dft", "energy_above_hull_meV_per_atom": 66, "magnetic_order": "antiferromagnetic"}, "notes_on_the_results": {"notes": ["At Sb the calculation gives a contact hyperfine field of size 6.5 T.", "By Löwdin's projections, Sb's valence shell holds 1.88 s and 2.48 p electrons, of which the p orbital along the axis of Vzz holds 0.86 electrons, and the two across it 0.81 each on average. These counts move charge from anions to cations, so they compare only between sites with like neighbours, and to about 0.03 electron. In our tests an imbalance of under 0.2 electron followed the gradient poorly. In a few test crystals an s electron was worth about −19 mm/s of shift, and a p electron +1.", "The remaining notes are on the crystal's structure and ground state.", "The ground state's band edges weren't searched for again with spin–orbit coupling, so its gap with that may be too wide.", "Calculated moments can open a gap as narrow as this crystal's in one that is really a metal, as r²SCAN's do in TaSe₂, though a real gap may also be wider."]}, "run_times": {"this_property": ["r²SCAN+rVV10 single point with electric field gradients (36 atoms, 72 k-points, spin-polarised): 4.7 min on 16 vCPUs (AMD EPYC).", "r²SCAN+rVV10 single point (36 atoms, 72 k-points, spin-polarised): 6.0 min on 16 vCPUs (AMD EPYC).", "Together these used 2.8 vCPU-hours."]}}